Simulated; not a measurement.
{"formula": "AlNbO4", "space_group": "C2/m", "property": "point defect", "of": {"defect": "W on Nb's site"}, "method": {"name": "HSE06 supercell at one k-point, with the atoms held where r²SCAN left them after a search in PBEsol, and corrected for its size", "program": "VASP 6.6.1, with our DFT code for the band gap and the permittivities, and pydefect 0.10.1 for the correction"}, "notes": ["Charges from +1 to −1 were calculated, in a supercell of 96 atoms whose images lie 10.0 Å apart. There, at one mean-value k-point, away from Γ, VASP relaxed eleven defect structures with PBEsol, and then, with r²SCAN, the best at each charge that the defect held. A relaxation stops, often at its first step in the second functional, once it is predicted to gain under 4 meV more in the first or 8 meV in the second, and that gain is counted. One that runs out of steps may have up to 50 meV left. The size correction (after Kumagai and Oba) uses a static permittivity of 8.0 to 14.4 by axis.", "Only the nearest neighbours are listed, so longer bonds may be left out.", "In such a compound of Nb, HSE06's gap may be too wide as well as too narrow, and the levels' depths err with it.", "The remaining notes are on the crystal's structure and ground state.", "A crystal with this formula and space group has been made, but this one began from another, predicted structure, and needn't have the same arrangement of atoms.", "In a wide-gap oxide of Ti, V, Nb, Ta, Mo or W, the gap in r²SCAN is typically 0 to 15% below the measured edge of absorption, by our tests."], "caution": "Some of these results are doubtful; see the notes after them.", "values": {"host_band_gap_eV": 4.67, "stable_charges": [1, 0], "transition_levels": [{"charges": "+1/0", "above_valence_band_eV": 3.31, "below_conduction_band_eV": 1.36}]}, "structure": {"cell": {"a": 11.828, "b": 3.769, "c": 6.611, "beta": 105.91}, "sites": [["Al", "4i", 0.0994, 0, 0.1814], ["Nb", "4i", 0.1905, 0, 0.7521], ["O", "4i", 0.0624, 0, 0.8778], ["O", "4i", 0.1291, 0, 0.4748], ["O", "4i", 0.2659, 0, 0.1721], ["O", "4i", 0.3651, 0, 0.8056]], "relaxed_in": "r²SCAN", "starting_structure": "a calculated one from the Materials Project"}, "ground_state": {"method": "r²SCAN", "program": "our DFT code", "energy_above_hull_meV_per_atom": 51, "magnetic_order": "none"}, "notes_on_the_results": {"notes": ["VASP then ran HSE06 on two of the defect's structures and on the perfect cell, with the atoms held. Those are the states that were stable in r²SCAN or might become so, with any other spin that lay lowest in PBEsol but that neither of the two could hold, and the hybrid hasn't tested any other charge. The valence-band top is the perfect cell's highest level, moved by r²SCAN's step from its k-point to the true top, and the gap of 4.7 eV is HSE06's by our DFT code.", "As the Fermi level rises through the gap, the defect's charge goes from +1 to 0. (+1/0) lies 3.31 eV above the valence-band top and 1.36 eV below the conduction-band bottom. No negative state was found to be stable in the gap.", "Counting from the valence-band top, the study from r²SCAN's energies, in the same gap, has (+1/0) at 3.47 eV.", "At a charge of +1, it has 5 O at 1.74 to 1.93 Å, where Nb had 5 O at 1.78 to 2.00 Å. At a charge of 0, with one unpaired electron and 82% of the atoms' spin on one W, it has 5 O at 1.74 to 1.96 Å, where Nb had 5 O at 1.78 to 2.00 Å.", "Where W has a partly filled d or f shell, its levels are less sure, since its structures and spins come from semilocal functionals, and a hybrid too can misplace such a shell. At a charge of −1 the extra electrons spread widely from each of the search's usual starting structures that settled in PBEsol, whose conduction band lies too low. So four distorted starting structures were relaxed again at a k-point where that band lies 0.21 eV higher. None gave a settled structure with those electrons localised in the gap. A DX centre isn't ruled out.", "The remaining notes are on the crystal's structure and ground state.", "The crystal lies 51 meV per atom above another structure of this formula, one from the Materials Project in space group C2/m too but with its atoms arranged differently."], "on_the_method": {"known_error": "Twenty donors' levels were 0.13 eV from measured ones on average, but the eight deeper than 0.1 eV were 0.3 off and the worst 1.2."}}, "run_times": {"this_property": ["Our DFT code, r²SCAN single point (12 atoms, 72 k-points): 9 s on 4 vCPUs (AMD EPYC).", "Our DFT code, HSE06 single point with band energies (12 atoms, 36 k-points, bands at 4 k-points): 29 s on 16 vCPUs (AMD EPYC).", "Our DFT code, r²SCAN single point with band energies (12 atoms, 128 k-points, bands at 4 k-points): 12 s on 4 vCPUs (AMD EPYC).", "Our DFT code, r²SCAN DFPT Γ-point phonons, permittivity and Born charges with their ground state (12 atoms, 72 k-points, further k-points of its own for the field's response): 18 s on 16 vCPUs (AMD EPYC).", "pydefect, finite-size charge corrections, 12 runs: 2 to 3 s each on 4 vCPUs, summing to 28 s.", "Its runs, timed or not, include those on the perfect crystal, and the semilocal search for the defect's structures."]}}